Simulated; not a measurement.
{"formula": "EuY2Te4", "space_group": "P2/m", "property": "magnetic ground state among collinear orders", "method": {"name": "r²SCAN+rVV10", "program": "dft", "known_error": "On compounds whose moments are Eu's in our tests, it told rightly whether a magnet has a net moment or is an antiferromagnet in 40 of 65, gave a net moment to 25 of the 51 antiferromagnets, and gave moments to all 6 that have no magnetic order. Its competing phases and elements may have used any of our builds. Put on one zero, their energies agreed within 0.13 meV per atom in nine of ten, but about one magnetic run in fifty ended in another state."}, "notes": ["The moments are spins alone, and a site's is that within a sphere whose radius is about 0.4 of its atom's shortest bond.", "The values with spin–orbit coupling rest on a further run, with no atom moved and the spins started along c. All the others leave it out.", "The polarisation is averaged over about 0.1 eV.", "r²SCAN can make the volume of a compound of divalent Eu 5% too small."], "caution": "Some of these results are doubtful; see the notes after them.", "structure": {"cell": {"a": 7.529, "b": 4.408, "c": 7.816, "beta": 108.11}, "sites": [["Eu", "1a", 0, 0, 0], ["Y", "1f", 0, 0.5, 0.5], ["Y", "1g", 0.5, 0, 0.5], ["Te", "2m", 0.2471, 0, 0.7346], ["Te", "2n", 0.2621, 0.5, 0.2593]], "relaxed_in": "r²SCAN+rVV10", "starting_structure": "a calculated one, made by putting other elements into a structure from the Materials Project or the Crystallography Open Database and relaxing it with the learned potential PET-OMat"}, "values": {"magnetic_order": "ferromagnetic", "kind_of_order_is_decided_in_this_method": false, "net_moment_μB_per_formula_unit": 7.0, "magnetisation_T": 0.33, "site_moments_μB": {"Eu": 6.86}, "spin_polarisation_at_fermi_level_percent": 90, "with_spin_orbit": {"sizes_of_spin_moments_μB": {"Eu": 6.81}, "net_spin_moment_μB_per_formula_unit": 6.95}, "without_it_on_the_same_k_points": {"sizes_of_spin_moments_μB": {"Eu": 6.86}, "net_spin_moment_μB_per_formula_unit": 7.0}, "list_of_orders": [{"order": "parallel spins", "energy_meV_per_magnetic_atom": 0}, {"order": "spins opposed in none of the Eu–Eu pairs at 4.41 Å, all at 7.53 Å and all at 7.82 Å", "energy_meV_per_magnetic_atom": 1.3}, {"order": "spins opposed in none of the Eu–Eu pairs at 4.41 Å, all at 7.53 Å and none at 7.82 Å", "energy_meV_per_magnetic_atom": 2.9}, {"order": "spins opposed in none of the Eu–Eu pairs at 4.41 Å, none at 7.53 Å and all at 7.82 Å", "energy_meV_per_magnetic_atom": 4.1}, {"order": "spins opposed in all of the Eu–Eu pairs at 4.41 Å, none at 7.53 Å and all at 7.82 Å", "energy_meV_per_magnetic_atom": 7.7}]}, "ground_state": {"method": "r²SCAN+rVV10", "program": "dft", "energy_above_hull_meV_per_atom": 10}, "notes_on_the_results": {"notes": ["By their coarse meshes of k-points, the list's energies can be several meV off.", "Another structure of this formula, one built by analogy with a form of BaY₂Te₄, in space group Pnma, lies 6 meV per atom below the crystal.", "The magnetic order is undecided, since the lowest states are too close to rank with confidence. One of them has opposed spins and no net moment, and the values are for another.", "This is the lowest state found from nine collinear starts. The list's distances and energies, per Eu, are from rougher runs with fewer k-points, on the structure relaxed from parallel spins. With the full k-points, and relaxed only where that promised a gain, the best other state lies 1.2 meV per Eu higher. The list leaves out further states, from +7.7 up.", "The minority spin has a gap of 0.95 eV, with the Fermi level within 0.05 eV of its upper edge. r²SCAN puts europium's filled 4f states too high, which often closes a gap, and then makes its magnetic order and spin polarisation unreliable. In that functional the crystal's electrons nearly fill whole bands, so the real one may well be a semiconductor.", "Spin–orbit coupling takes the ground state's density of states at the Fermi level from 0.16 to 0.61 per eV per atom. So large a change may come from a sharp peak, and is then unreliable.", "r²SCAN+rVV10 can choose the wrong magnetic order in a metal."]}}